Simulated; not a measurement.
{"reaction": "Zr(OMe)3(OiPr) → Zr(OH)(OMe)3 + propene", "what": "Loss of an alkene from OiPr in isopropoxotrimethoxozirconium, in the gas", "ligands": {"OMe": "methoxo", "OiPr": "isopropoxo", "OH": "hydroxo"}, "about": "Each species is calculated as one uncharged molecule in vacuum, in its lowest form found, whatever its form in a real solid, liquid or vapour. Molecules are chosen to fill series, and some have never been made.", "series": ["Loss of an alkene from OiPr in M(OMe)3(OiPr), in the gas", "Loss of an alkene from X in Zr(OMe)3X, in the gas", "Loss of an alkene from OiPr in Zr(OiPr)Z3, in the gas"], "method": {"program": "The DFT code, in Gaussian basis sets, with all electrons and scalar relativity (X2C).", "structures": "Shapes, conformers and spins were searched with the learned potential OrbMol-v2. The lowest few of each spin were then relaxed in PBE0-D3(BJ), which also gave the harmonic vibrations. That used x2c-TZVPPall on C and H, and the energies' basis on other atoms.", "energies": "Single points on those structures, each with a search for lower electronic states, in x2c-TZVPPall (quadruple zeta from K on) with added diffuse functions, and with no counterpoise correction. Open shells are unrestricted, and so is a singlet where that lowers it. Each species has the spin that is lowest in ωB97M-V, which is the main method. ωB97M(2) is a double hybrid.", "CCSD(T)": "On restricted Hartree–Fock orbitals, in x2c-TZVPPall, plus MP2's change on going to x2c-QZVPPall with added diffuse functions. Hf to Hg instead have cc-pwCVTZ-PP and cc-pwCVQZ-PP, with core potentials. The valence is correlated, with any shells just under it, and the rest is frozen. It isn't extrapolated to a complete basis.", "thermal_terms": "An ideal gas at 1 bar, of rigid rotors with PBE0-D3(BJ)'s unscaled harmonic vibrations. The entropy of modes under about 100 cm⁻¹ is damped by Grimme's formula. Only one conformer counts, so entropies and free energies of floppy molecules are rough. All the methods share these terms, and the spin–orbit shift.", "charges_and_bond_orders": "Intrinsic charges and spin populations come from the DFT code's own form of intrinsic atomic orbitals, and bond orders are Wiberg–Mayer indices in similar orbitals.", "spin_orbit_coupling": "Its shift is that of self-consistent two-component PBE0, in a triple-zeta basis with spin–orbit core potentials on heavy atoms. A light degenerate radical has its first-order lowering instead, and a free F, Cl or Br atom has its hydride's shift plus that lowering (an atom's from the DFT code's built-in PBE atom)."}, "check_against_measurements": "This kind of step is unchecked, as the check had no such case. On 16 measured enthalpies of reductive elimination (of H2, CH4, SiH4 or a halogen, mostly from groups 13 and 14), ωB97M-V is off by a mean of 11 kJ/mol (3.7%), and passes the marks that were set beforehand.", "check_of_the_search": "Of 139 random reactions that were searched again, with 2.5 times the effort and other random starts, 0 of 263 species and 2 of 32 saddles came out over 4 kJ/mol lower. The largest fall in a barrier was 41 kJ/mol (13%). The reaction enthalpies moved by a mean of 0.1 kJ/mol (0.04%). That leaves out 1 whose repeat hadn't ended.", "products_less_reactants": {"enthalpy_at_298_K_kJ_per_mol": {"ωB97M-V": 66.9, "PBE0-D3(BJ)": 78.2, "r²SCAN-D4": 73.2, "ωB97M(2)": 71.2, "CCSD(T)": 67.7}, "agreement": "The 5 values agree on its sign. They span 11 kJ/mol, or 17% of ωB97M-V's.", "its_parts_kJ_per_mol": {"ωB97M-V electronic energy": 79.4, "spin–orbit shift": 0.0, "PBE0-D3(BJ) zero-point energy": -16.9, "heating to 298 K": 4.4}, "PBE0-D3(BJ)_entropy_at_298_K_J_per_mol_K": 191, "ωB97M-V_Gibbs_energy_at_1_bar_kJ_per_mol": {"298 K": 10, "500 K": -31, "700 K": -71}, "D3(BJ)_dispersion's_part_of_PBE0's_value_kJ_per_mol": 10.9}, "barrier": {"path": "One step, in the reactant's spin, in which a hydrogen moves from the alkyl group's second carbon to the ligand's donor atom, whose bond to that group breaks. No other mechanism was searched, and one may be faster.", "search": "It's the lowest found in 48 tries with the learned potential OrbMol-v2, refined in PBE0-D3(BJ). Only the potential's own saddle, which lies close by, was followed downhill to both sides.", "check_against_measurements": "This kind of step is unchecked, as the check had no such case. A check on 9 measured activation energies (of β-hydride elimination from alkyls of B, Al and Ga, and of the decay of SiH4, Si2H6 and GeH4) missed its marks, as only 5 gave a saddle in PBE0. With ωB97M-V added for such saddles, 9 of the same cases give one, and ωB97M-V is off by a mean of 10 kJ/mol (6.3%), and most on Si2H6, whose saddle lies under its products. Its changes between like molecules are 83% off, and too few are clear for a verdict.", "from_the_separate_reactants_to_the_saddle_without_tunnelling": {"enthalpy_at_298_K_kJ_per_mol": {"ωB97M-V": 267.5, "PBE0-D3(BJ)": 261.0, "r²SCAN-D4": 244.0, "ωB97M(2)": 266.8, "CCSD(T)": 271.8}, "agreement": "The 5 values agree on its sign. They span 28 kJ/mol, or 10% of ωB97M-V's.", "its_parts_kJ_per_mol": {"ωB97M-V electronic energy": 288.1, "spin–orbit shift": 0.0, "PBE0-D3(BJ) zero-point energy": -20.8, "heating to 298 K": 0.2}, "PBE0-D3(BJ)_entropy_at_298_K_J_per_mol_K": 3, "ωB97M-V_Gibbs_energy_at_1_bar_kJ_per_mol": {"298 K": 266, "500 K": 265, "700 K": 264}, "D3(BJ)_dispersion's_part_of_PBE0's_value_kJ_per_mol": -2.1}, "saddle_in_PBE0-D3(BJ)": {"imaginary_wavenumber_cm⁻¹": 1802, "breaking": [{"bond": "C–H", "length_Å": 1.309, "order": 0.45}, {"bond": "O–C", "length_Å": 2.023, "order": 0.35}], "forming": [{"bond": "O–H", "length_Å": 1.349, "order": 0.3}], "moving_hydrogen's_intrinsic_charge_e": 0.34, "centre's_intrinsic_charge_e": 1.59, "atoms_Å": "Zr 0.000 0.000 0.000; C 3.067 -0.435 -1.183; O 1.788 -0.219 -0.703; H 3.120 -1.366 -1.759; H 3.788 -0.505 -0.361; H 3.382 0.385 -1.840; C -1.357 2.663 -1.387; O -0.792 1.676 -0.597; H -2.242 2.292 -1.915; H -0.644 3.029 -2.136; H -1.667 3.519 -0.776; C -1.871 -2.636 -0.724; O -1.109 -1.500 -0.515; H -2.793 -2.393 -1.265; H -1.319 -3.374 -1.317; H -2.150 -3.105 0.226; C -0.018 2.776 2.656; C -0.394 1.516 3.333; C 0.441 0.869 4.261; O 0.078 0.148 1.920; H 1.065 2.861 2.563; H -0.481 2.870 1.676; H -0.367 3.602 3.288; H -1.438 1.230 3.284; H -0.015 0.230 5.008; H 1.370 1.356 4.535; H 0.591 0.165 3.168"}}, "rates": {"method": "Transition-state theory for this one path, with no tunnelling or recrossing. It's capped where the step or its reverse would outrun the collisions of hard spheres 5 Å across. It's the forward rate alone, in the high-pressure limit, so a small molecule at a reactor's pressure can be far slower, and a surface far faster. The rates aren't checked against measurements, and an error of 10 kJ/mol changes one 8-fold at 300 °C. The methods share their entropies, whose error can be tenfold too, and isn't in the spread.", "200 °C": {"log10_of_the_rate_per_s": {"ωB97M-V": -16.3, "PBE0-D3(BJ)": -15.6, "r²SCAN-D4": -13.7, "ωB97M(2)": -16.2, "CCSD(T)": -16.8}, "spread_across_methods_in_powers_of_ten": 3.1, "in_ωB97M-V": {"set_by": "the saddle", "ΔH_kJ_per_mol": 268, "log10_of_the_prefactor_of_exp(−ΔH/RT)_per_s": 13.3}}, "300 °C": {"log10_of_the_rate_per_s": {"ωB97M-V": -11.1, "PBE0-D3(BJ)": -10.5, "r²SCAN-D4": -8.9, "ωB97M(2)": -11.0, "CCSD(T)": -11.4}, "spread_across_methods_in_powers_of_ten": 2.5, "in_ωB97M-V": {"set_by": "the saddle", "ΔH_kJ_per_mol": 269, "log10_of_the_prefactor_of_exp(−ΔH/RT)_per_s": 13.4}}, "400 °C": {"log10_of_the_rate_per_s": {"ωB97M-V": -7.3, "PBE0-D3(BJ)": -6.8, "r²SCAN-D4": -5.5, "ωB97M(2)": -7.3, "CCSD(T)": -7.7}, "spread_across_methods_in_powers_of_ten": 2.2, "in_ωB97M-V": {"set_by": "the saddle", "ΔH_kJ_per_mol": 269, "log10_of_the_prefactor_of_exp(−ΔH/RT)_per_s": 13.5}}}, "species": [{"species": "Zr(OMe)3(OiPr)", "name": "isopropoxotrimethoxozirconium", "formula": "C6H16O4Zr", "spin": "singlet", "starts_relaxed": {"by the learned potential": 40, "by DFT, until clearly higher": 3}, "in_PBE0-D3(BJ)": {"bonds_to_the_centre": [{"ligand": "OMe", "count": 3, "distances_Å": {"Zr–O": 1.926}, "bond_order": 0.94, "relaxed_force_constant_N_per_m": 376, "ligand's_intrinsic_charge_e": -0.4}, {"ligand": "OiPr", "count": 1, "distances_Å": {"Zr–O": 1.925}, "bond_order": 0.96, "relaxed_force_constant_N_per_m": 367, "ligand's_intrinsic_charge_e": -0.39}], "angles_degrees": {"O–Zr–O": [109, 110]}, "centre's_charge_e": {"intrinsic": 1.6, "Bader": 2.65}, "dipole_moment_D": 0.2, "highest_filled_level_eV": -7.47, "orbital_gap_eV": 7.19, "zero_point_energy_kJ_per_mol": 581.6, "entropy_at_298_K_J_per_mol_K": 591, "strongest_harmonic_infrared_bands_[cm⁻¹,km/mol]": [[521, 280], [1204, 559], [1214, 1417], [2999, 396], [3066, 241]], "atoms_Å": "Zr 0.000 0.000 0.000; C 0.353 -1.596 -2.879; O 0.195 -0.935 -1.673; H -0.566 -1.551 -3.472; H 0.600 -2.651 -2.716; H 1.160 -1.146 -3.468; C -0.096 -2.170 2.498; O -0.064 -1.264 1.452; H 0.017 -3.196 2.131; H -1.046 -2.106 3.041; H 0.715 -1.973 3.209; C -2.773 1.807 -0.041; O -1.624 1.034 -0.020; H -3.437 1.541 0.789; H -2.529 2.871 0.046; H -3.324 1.660 -0.977; C 1.949 3.471 0.744; C 2.521 2.076 0.573; C 3.245 1.601 1.819; O 1.500 1.181 0.248; H 1.240 3.487 1.576; H 2.741 4.194 0.952; H 1.425 3.783 -0.160; H 3.234 2.091 -0.262; H 4.078 2.264 2.062; H 3.636 0.593 1.673; H 2.558 1.583 2.668"}}, {"species": "Zr(OH)(OMe)3", "name": "hydroxotrimethoxozirconium", "formula": "C3H10O4Zr", "spin": "singlet", "starts_relaxed": {"by the learned potential": 32, "by DFT, until clearly higher": 1}, "in_PBE0-D3(BJ)": {"bonds_to_the_centre": [{"ligand": "OH", "count": 1, "distances_Å": {"Zr–O": 1.933}, "bond_order": 0.95, "relaxed_force_constant_N_per_m": 285, "ligand's_intrinsic_charge_e": -0.44}, {"ligand": "OMe", "count": 3, "distances_Å": {"Zr–O": 1.922}, "bond_order": 0.96, "relaxed_force_constant_N_per_m": 379, "ligand's_intrinsic_charge_e": -0.4}], "angles_degrees": {"O–Zr–O": [109, 110]}, "centre's_charge_e": {"intrinsic": 1.63, "Bader": 2.67}, "dipole_moment_D": 0.17, "highest_filled_level_eV": -7.56, "orbital_gap_eV": 7.26, "zero_point_energy_kJ_per_mol": 355.4, "entropy_at_298_K_J_per_mol_K": 518, "strongest_harmonic_infrared_bands_[cm⁻¹,km/mol]": [[523, 290], [681, 234], [1214, 1438], [3003, 367], [3069, 238]], "atoms_Å": "Zr 0.000 0.000 0.000; O -0.600 0.401 -1.793; H -0.976 0.635 -2.633; C -1.207 -2.929 0.950; O -0.699 -1.703 0.552; H -1.885 -2.811 1.802; H -1.764 -3.402 0.134; H -0.400 -3.607 1.248; C 3.306 -0.100 0.062; O 1.922 -0.058 0.039; H 3.659 -1.041 0.498; H 3.711 0.725 0.658; H 3.714 -0.020 -0.951; C -1.051 2.319 2.110; O -0.618 1.355 1.215; H -1.636 3.090 1.597; H -1.682 1.875 2.887; H -0.201 2.806 2.600"}}, {"species": "propene", "name": "propene", "formula": "C3H6", "smiles": "C=CC", "spin": "singlet"}], "run_times": ["search over shapes, conformers and spins, with the learned potential OrbMol-v2, 3 runs (9 to 27 atoms): 18 to 181 s each on 4 vCPUs (AMD EPYC).", "PBE0-D3(BJ) relaxations and vibrations, in the DFT code (27 atoms): 475 s on 16 vCPUs (AMD EPYC).", "single points in four functionals, with PBE0's charges and bond orders, in the DFT code, 2 runs (27 atoms): 160 to 203 s each on 16 vCPUs (AMD EPYC).", "PBE0-D3(BJ) relaxations and vibrations, in the DFT code (18 atoms): 187 s on 8 vCPUs (AMD EPYC).", "single points in four functionals, with PBE0's charges and bond orders, in the DFT code (18 atoms): 103 s on 8 vCPUs (AMD EPYC).", "PBE0-D3(BJ) relaxations and vibrations, in the DFT code (9 atoms): 12 s on 4 vCPUs (AMD EPYC).", "single points in four functionals, with PBE0's charges and bond orders, in the DFT code (9 atoms): 27 s on 4 vCPUs (AMD EPYC).", "PBE0 single points without and with spin–orbit coupling, in the DFT code, 3 runs (18 to 27 atoms): 14 to 26 s each on 8 vCPUs (AMD EPYC).", "CCSD(T) in a triple-zeta basis, and MP2 in a quadruple-zeta one, in the DFT code, 2 runs (27 atoms): 43 to 49 s each on one H200.", "CCSD(T) in a triple-zeta basis, and MP2 in a quadruple-zeta one, in the DFT code (18 atoms): 526 s on 16 vCPUs (AMD EPYC).", "PBE0 single points without and with spin–orbit coupling, in the DFT code (9 atoms): 4 s on 4 vCPUs (AMD EPYC).", "CCSD(T) in a triple-zeta basis, and MP2 in a quadruple-zeta one, in the DFT code (9 atoms): 7 s on 8 vCPUs (AMD EPYC).", "search for the saddle point, with the learned potential OrbMol-v2 (27 atoms): 798 s on 4 vCPUs (AMD EPYC).", "PBE0-D3(BJ) saddle search and vibrations, in the DFT code (27 atoms): 180 s on 16 vCPUs (AMD EPYC)."]}